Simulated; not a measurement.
{"formula": "Zn3P2", "space_group": "P4_2/nmc", "property": "relaxed structure and ground state", "method": {"name": "r²SCAN", "program": "dft", "in_general": "The crystal is relaxed with density functional theory in a plane-wave PAW code, using r²SCAN, a meta-GGA functional, with spin. DFT starts from a learned potential's guess (PET-MAD or PET-OMat) where that lies near the starting structure, and from the starting structure too where the guess goes far. A few collinear magnetic orders are tried wherever a moment survives, and the relaxation keeps the starting symmetry unless such an order lowers it. All this is at 0 K, for perfectly ordered crystals, without zero-point energy, spin–orbit coupling, a Hubbard U or long-range dispersion forces."}, "values": {"volume_Å3_per_atom": 18.27, "density_g_per_cm3": 4.69, "formation_energy_eV_per_atom": -0.277, "cohesive_energy_eV_per_atom": 2.51, "band_gap_eV": 0.68, "least_direct_gap_eV": 0.68, "magnetic_order": "none"}, "structure": {"origin_choice": 2, "cell": {"a": 8.03, "c": 11.336}, "sites": [["Zn", "8g", 0.25, 0.0335, 0.1354], ["Zn", "8g", 0.25, 0.5029, 0.3972], ["Zn", "8g", 0.25, 0.5336, 0.8568], ["P", "4c", 0.75, 0.25, 0.0029], ["P", "4d", 0.25, 0.25, 0.4957], ["P", "8f", 0.0038, 0.9962, 0.25]], "relaxed_in": "r²SCAN", "starting_structure": "a measured one from the Crystallography Open Database", "before_relaxation": {"space_group": "P4_2/nmc", "origin_choice": 2, "cell": {"a": 8.078, "c": 11.397}, "sites": [["Zn", "8g", 0.25, 0.0325, 0.1334], ["Zn", "8g", 0.25, 0.5033, 0.3962], ["Zn", "8g", 0.25, 0.5324, 0.8568], ["P", "4c", 0.75, 0.25, 0.0029], ["P", "4d", 0.25, 0.25, 0.4943], ["P", "8f", 0.0043, 0.9957, 0.25]]}}, "measured": ["Measured at an unlisted temperature: a = 8.078 Å and c = 11.397 Å (Zhurnal Strukturnoi Khimii 45, 889, 2004; COD 1539991). The relaxed volume is 1.7% smaller. In the measured cell, the relaxed fractional coordinates put every atom within 0.03 Å of its measured place."], "notes_on_the_results": {"notes": ["Relaxed Zn₃P₂: space group P4_2/nmc, 40 atoms in the primitive cell, 18.27 Å³ per atom, 4.69 g/cm³", "Neighbours: Zn1 has 4 P (1 at 2.35, 2 at 2.39 and 1 at 2.76 Å) and 3 Zn (1 at 2.98 and 2 at 3.04 Å) [ZnP₄ tetrahedron, uneven bonds, angles 102 to 117°]. Zn2 has 4 P (2 at 2.32 and 2 at 2.59 Å) and 5 Zn (1 at 2.98, 2 at 3.04 and 2 at 3.09 Å) [ZnP₄ tetrahedron, uneven bonds, angles 100 to 120°]. Zn3 has 4 P (1 at 2.36, 2 at 2.39 and 1 at 2.77 Å) [ZnP₄ tetrahedron, uneven bonds, angles 101 to 117°]. P1 has 6 Zn (2 at 2.32, 2 at 2.36 and 2 at 2.76 Å). P2 has 6 Zn (2 at 2.32, 2 at 2.35 and 2 at 2.77 Å). P3 has 6 Zn (4 at 2.39 and 2 at 2.59 Å).", "Formation energy: −0.277 eV per atom, from hcp Zn (space group P6_3/mmc) and black P (space group Cmce; measured enthalpies usually start from red P or else from white P, which lies higher).", "Cohesive energy: 2.51 eV per atom, from free atoms. The elements' own are Zn 1.47, P 3.39.", "Magnetism: no moments survive from a start with parallel spins.", "Band gap (r²SCAN): 0.68 eV, direct, at Γ."]}, "run_times": {"this_calculation": ["The learned potential PET-MAD, first guess at the structure, which DFT may not use (40 atoms): 10 s on 4 vCPUs (AMD EPYC).", "r²SCAN single point (40 atoms, 18 k-points, spin-polarised): 97 s on 4 vCPUs (Intel Xeon 6975P-C).", "r²SCAN single point (40 atoms, 64 k-points): 4 s on one H100 GPU.", "r²SCAN relaxation (40 atoms, 36 k-points, 5 steps): 44 s on 16 vCPUs (AMD EPYC).", "r²SCAN single point with band energies (40 atoms, 36 k-points, bands at 42 k-points): 5 s on one H100 GPU.", "r²SCAN single point with band energies (40 atoms, 36 k-points, bands at 4 k-points): 78 s on 4 vCPUs (Intel Xeon 6975P-C).", "Together these used 24 vCPU-minutes and 9 s of an H100."]}}